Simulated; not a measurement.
{"formula": "La2Cu3Ga4Al", "space_group": "P-4m2", "property": "electric field gradients and quadrupole couplings", "method": {"name": "r²SCAN", "program": "dft", "known_error": "In our tests on 74 crystals, 83 quadrupole couplings of various elements lay typically 10% from the measured ones, and within 25% four times in five, though small ones can be far off."}, "caution": "Some of these results are doubtful; see the notes after them.", "structure": {"cell": {"a": 4.23, "c": 10.462}, "sites": [["La", "2g", 0, 0.5, 0.2552], ["Cu", "1a", 0, 0, 0], ["Cu", "2g", 0, 0.5, 0.6259], ["Ga", "1c", 0.5, 0.5, 0.5], ["Ga", "1d", 0, 0, 0.5], ["Ga", "2g", 0, 0.5, 0.8602], ["Al", "1b", 0.5, 0.5, 0]], "relaxed_in": "r²SCAN", "starting_structure": "a calculated one from the Alexandria database"}, "values": {"sites": null}, "ground_state": {"method": "r²SCAN", "program": "dft", "energy_above_hull_meV_per_atom": 34, "magnetic_order": "none"}, "notes_on_the_results": {"notes": ["The gradients are for atoms at rest. Vzz is the tensor's principal value of largest size, in 10²¹ V/m², and η its asymmetry. C_Q is the size of eQVzz/h, for ⁶³Cu, which has spin 3/2 and Q = −220 mb (Stone, IAEA, INDC(NDS)-0833, 2021). A site's number counts its element's sites in the structure's order. None is given as a value, since a gradient at Cu didn't settle.", "At Cu1, Vzz = −1.68 along c and η = 0, so ⁶³Cu has C_Q = 8.91 MHz and its NQR line at 4.46 MHz.", "The gradient at Cu2 didn't settle, since its Vzz of about +0.08 changes by 0.06 on a coarser mesh of k-points.", "By Löwdin's projections, Cu1's d orbitals hold 9.69 electrons, and dxy + dx²−y² − (dxz + dyz)/2 − dz² is +0.01, with z along the axis of Vzz. These counts move charge from anions to cations, so they compare only between sites with like neighbours, and to about 0.03 electron. A positive imbalance makes Vzz more positive, but uneven p orbitals, which aren't counted, often outweigh it.", "Vzz at other sites: La +6.82, Ga1 −6.13, Ga2 −5.36, Ga3 −0.72, Al −1.59.", "At another element's site that isn't called unsure, a coarser mesh of k-points may change the gradient by up to a quarter, or by 0.04 × 10²¹ V/m² where it is small."]}, "run_times": {"this_property": ["r²SCAN single point with electric field gradients (10 atoms, 2,250 k-points): 39 s on 16 vCPUs (AMD EPYC).", "r²SCAN single point with electric field gradients (10 atoms, 968 k-points): 52 s on 4 vCPUs (AMD EPYC).", "r²SCAN single point (10 atoms, 486 k-points): 50 s on 4 vCPUs (AMD EPYC).", "Together these used 17 vCPU-minutes."]}}